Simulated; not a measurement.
{"series": "Films of ScRu (space group Pm-3m) with diffuse faces", "what_changes": "the face and the current's direction", "about": "These values are gathered from the members' own records, and the series may have further members that aren't given here. A pair of members is compared in the methods that have both. The methods disagree on it if two put it in opposite orders, each by more than any stated margin, and it's otherwise too close to tell if one is within that margin. Signs are counted likewise. A percentage is null where the mean size is within the margin. Agreement between methods doesn't show that they're right.", "quantities": [{"quantity": "the resistivity at 10 nm and 295 K, in µΩ cm", "methods_and_checks": ["Plane-wave PAW DFT, on perfect crystals, each at its functional's own 0 K lattice. Each film or square line is a flawless single crystal at 295 K, with the bulk's bands, and with walls that are assumed to scatter every electron diffusely. Grain boundaries, liners, surface states and confinement are left out, so the narrowest widths only show that model's limit. It's solved in the relaxation-time approximation, in which each state takes the transport time of the nearest patch of the Fermi surface in the bulk's full Boltzmann solution for scattering by phonons. A mean is over 192 evenly spread orientations, as for long grains in series. This model passed its lab check on elemental metals' films. With diffuse faces the main method differed from 16 measured rises in resistivity of thin single-crystal films, of 6 elemental metals and nearly all from one laboratory, by 39% on average (12 too low), where our limit for passing is 50%, and gave about half of the one magnet's. It differed from 12 less certain values by a factor of 1.5 on average. An earlier study of this model missed a stricter limit on more films. Lines are unchecked. No compound has a firm check. The indices count a conventional cell whose a, b and c are 3.19, 3.19 and 3.19 Å."], "members": [{"member": "(001), with the current along [100]", "r²SCAN": 8.54, "PBEsol": 10.0, "RPBE": 10.4, "r²SCAN with spin–orbit coupling": 9.01}, {"member": "(001), with the current at right angles to [100]", "r²SCAN": 8.54, "PBEsol": 10.0, "RPBE": 10.4, "r²SCAN with spin–orbit coupling": 9.01}, {"member": "(110), with the current along [001]", "r²SCAN": 8.89, "PBEsol": 10.3, "RPBE": 10.7, "r²SCAN with spin–orbit coupling": 9.36}, {"member": "(110), with the current at right angles to [001]", "r²SCAN": 12.2, "PBEsol": 13.1, "RPBE": 14.0, "r²SCAN with spin–orbit coupling": 12.6}, {"member": "(111), with the current along [10-1]", "r²SCAN": 11.3, "PBEsol": 12.3, "RPBE": 13.1, "r²SCAN with spin–orbit coupling": 11.6}, {"member": "(111), with the current at right angles to [10-1]", "r²SCAN": 11.3, "PBEsol": 12.3, "RPBE": 13.1, "r²SCAN with spin–orbit coupling": 11.6}], "agreement": {"margin": 0.1, "all methods": {"on_each_member's_sign": {"agree": 6, "disagree": 0}, "on_each_pair's_order": {"agree": 13, "disagree": 0, "too_close_to_tell": 2}}, "PBEsol against r²SCAN": {"on_each_member's_sign": {"agree": 6, "disagree": 0}, "on_each_pair's_order": {"agree": 13, "disagree": 0, "too_close_to_tell": 2}, "mean_difference": 1.21, "mean_absolute_difference_as_percent_of_the_mean_size": 11.9, "mean_absolute_difference_in_changes_between_members_as_percent_of_their_mean_size": 15.8}, "RPBE against r²SCAN": {"on_each_member's_sign": {"agree": 6, "disagree": 0}, "on_each_pair's_order": {"agree": 13, "disagree": 0, "too_close_to_tell": 2}, "mean_difference": 1.82, "mean_absolute_difference_as_percent_of_the_mean_size": 18.0, "mean_absolute_difference_in_changes_between_members_as_percent_of_their_mean_size": 1.7}, "r²SCAN with spin–orbit coupling against r²SCAN": {"on_each_member's_sign": {"agree": 6, "disagree": 0}, "on_each_pair's_order": {"agree": 13, "disagree": 0, "too_close_to_tell": 2}, "mean_difference": 0.402, "mean_absolute_difference_as_percent_of_the_mean_size": 4.0, "mean_absolute_difference_in_changes_between_members_as_percent_of_their_mean_size": 4.9}}}]}